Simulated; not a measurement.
{"formula": "Mg2ZnO3", "space_group": "Cc", "property": "Raman spectrum", "method": {"name": "harmonic modes at Γ, from force constants, Born charges and Raman tensors by perturbation theory in r²SCAN, with Placzek's formula for a powder's areas at 532 nm and 300 K, off resonance", "program": "The DFT code, with our own scripts for the modes, their symmetries and their areas", "known_error": "In our tests on 40 insulators, half of 110 measured Raman lines were met within 1.4%, and nine in ten within 7%; the line of largest area was the one that is measured strongest in 8 of 10 crystals (whose spectra we took from memory), and no efficiency was set against a measured one."}, "notes": ["Strongest means of largest area. Widths aren't calculated, and a narrow line may stand taller.", "Only a few kinds of bond are examined in naming a mode's motion, so it may also stretch others.", "Stability away from Γ wasn't calculated.", "The remaining notes are on the crystal's structure and ground state.", "The gap in r²SCAN is typically 20 to 30% too narrow, by our tests."], "caution": "Some of these results are doubtful; see the notes after them.", "values": {"lines_allowed_by_symmetry": 33, "strongest_line_cm-1": 431, "strongest_line_percent_of_area": 11, "strongest_line_efficiency_1e-9_per_cm_per_sr": 3.3, "total_efficiency_1e-9_per_cm_per_sr": 31, "lines": [{"frequency_cm-1": 119, "symmetry": "A′", "area_percent_of_strongest": 22, "kinetic_energy_and_motion": "Zn 61%, O 20%, Mg 19%"}, {"frequency_cm-1": 120, "symmetry": "A″", "area_percent_of_strongest": 2, "kinetic_energy_and_motion": "Zn 64%, O 19%, Mg 16%"}, {"frequency_cm-1": 148, "symmetry": "A″", "area_percent_of_strongest": 14, "kinetic_energy_and_motion": "Zn 68%, Mg 16%, O 15%"}, {"frequency_cm-1": 168, "symmetry": "A′", "area_percent_of_strongest": 71, "kinetic_energy_and_motion": "Zn 43%, Mg 34%, O 22%"}, {"frequency_cm-1": 194, "symmetry": "A′", "area_percent_of_strongest": 11, "kinetic_energy_and_motion": "Mg 47%, Zn 27%, O 26%"}, {"frequency_cm-1": 203, "symmetry": "A″", "area_percent_of_strongest": 21, "kinetic_energy_and_motion": "Mg 48%, O 26%, Zn 26%"}, {"frequency_cm-1": 228, "symmetry": "A″", "area_percent_of_strongest": 1, "kinetic_energy_and_motion": "Zn 47%, Mg 35%, O 19%"}, {"frequency_cm-1": 251, "symmetry": "A′", "area_percent_of_strongest": 17, "kinetic_energy_and_motion": "Mg 46%, Zn 29%, O 25%"}, {"frequency_cm-1": 283, "symmetry": "A′", "area_percent_of_strongest": 11, "kinetic_energy_and_motion": "Mg 49%, O 27%, Zn 24%"}, {"frequency_cm-1": 286, "symmetry": "A″", "area_percent_of_strongest": 7, "kinetic_energy_and_motion": "Mg 54%, O 29%, Zn 17%"}, {"frequency_cm-1": 347, "symmetry": "A′", "area_percent_of_strongest": 59, "kinetic_energy_and_motion": "Mg 57%, O 28%"}, {"frequency_cm-1": 367, "symmetry": "A″", "area_percent_of_strongest": 9, "kinetic_energy_and_motion": "Mg 62%, O 24%"}, {"frequency_cm-1": 375, "symmetry": "A′", "area_percent_of_strongest": 15, "kinetic_energy_and_motion": "Mg 68%, O 23%"}, {"frequency_cm-1": 384, "symmetry": "A″", "area_percent_of_strongest": "<1", "kinetic_energy_and_motion": "Mg 63%, O 27%"}, {"frequency_cm-1": 431, "symmetry": "A′", "area_percent_of_strongest": 100, "kinetic_energy_and_motion": "O 79%; stretches Zn–O"}, {"frequency_cm-1": 432, "symmetry": "A″", "area_percent_of_strongest": 91, "kinetic_energy_and_motion": "Mg 47%, O 46%; stretches Zn–O"}, {"frequency_cm-1": 464, "symmetry": "A″", "area_percent_of_strongest": 75, "kinetic_energy_and_motion": "O 51%, Mg 47%"}, {"frequency_cm-1": 472, "symmetry": "A″", "area_percent_of_strongest": 40, "kinetic_energy_and_motion": "O 64%, Mg 33%; stretches Zn–O and Mg–O"}, {"frequency_cm-1": 476, "symmetry": "A′", "area_percent_of_strongest": 90, "kinetic_energy_and_motion": "O 64%, Mg 34%; stretches Mg–O and Zn–O"}, {"frequency_cm-1": 482, "symmetry": "A′", "area_percent_of_strongest": 54, "kinetic_energy_and_motion": "O 72%, Mg 26%; stretches Mg–O and Zn–O"}, {"frequency_cm-1": 501, "symmetry": "A″", "area_percent_of_strongest": 14, "kinetic_energy_and_motion": "O 62%, Mg 37%; stretches Mg–O"}, {"frequency_cm-1": 514, "symmetry": "A′", "area_percent_of_strongest": 10, "kinetic_energy_and_motion": "O 88%; stretches Mg–O"}, {"frequency_cm-1": 516, "symmetry": "A″", "area_percent_of_strongest": 9, "kinetic_energy_and_motion": "O 87%; stretches Mg–O"}, {"frequency_cm-1": 523, "symmetry": "A″", "area_percent_of_strongest": 8, "kinetic_energy_and_motion": "O 86%; stretches Mg–O"}, {"frequency_cm-1": 524, "symmetry": "A′", "area_percent_of_strongest": 31, "kinetic_energy_and_motion": "O 88%; stretches Zn–O and Mg–O"}, {"frequency_cm-1": 527, "symmetry": "A′", "area_percent_of_strongest": 39, "kinetic_energy_and_motion": "O 65%, Mg 34%; stretches Mg–O"}, {"frequency_cm-1": 529, "symmetry": "A′", "area_percent_of_strongest": 46, "kinetic_energy_and_motion": "O 64%, Mg 36%; stretches Mg–O"}, {"frequency_cm-1": 529, "symmetry": "A″", "area_percent_of_strongest": 40, "kinetic_energy_and_motion": "O 66%, Mg 33%; stretches Mg–O"}, {"frequency_cm-1": 547, "symmetry": "A′", "area_percent_of_strongest": 10, "kinetic_energy_and_motion": "O 74%, Mg 25%; stretches Mg–O"}, {"frequency_cm-1": 548, "symmetry": "A″", "area_percent_of_strongest": 9, "kinetic_energy_and_motion": "O 76%, Mg 24%; stretches Mg–O"}, {"frequency_cm-1": 549, "symmetry": "A″", "area_percent_of_strongest": 9, "kinetic_energy_and_motion": "O 76%, Mg 24%; stretches Mg–O"}, {"frequency_cm-1": 552, "symmetry": "A′", "area_percent_of_strongest": 14, "kinetic_energy_and_motion": "O 73%, Mg 27%; stretches Mg–O"}, {"frequency_cm-1": 554, "symmetry": "A″", "area_percent_of_strongest": "<1", "kinetic_energy_and_motion": "O 96%; stretches Mg–O"}], "optical_modes_by_where_symmetry_allows_them": {"Raman and infrared": "16A′ + 17A″"}, "mean_electronic_permittivity": 3.21}, "structure": {"cell": {"a": 5.581, "b": 9.655, "c": 5.591, "beta": 109.63}, "sites": [["Mg", "4a", 0, 0.0829, 0], ["Mg", "4a", 0.0025, 0.251, 0.5004], ["Zn", "4a", 0.0031, 0.416, 0.0025], ["O", "4a", 0.3751, 0.0837, 0.1251], ["O", "4a", 0.3763, 0.2515, 0.6271], ["O", "4a", 0.3798, 0.4159, 0.1264]], "relaxed_in": "r²SCAN", "starting_structure": "a calculated one from the Alexandria database"}, "ground_state": {"method": "r²SCAN", "program": "dft", "energy_above_hull_meV_per_atom": 94, "magnetic_order": "none"}, "notes_on_the_results": {"notes": ["The line at 432 cm⁻¹ is 91% as strong as the strongest, so a small error could make them change places.", "A spectrum might not resolve the strongest and the line at 432.1 cm⁻¹. As one line, they would have an efficiency of 6.21 × 10⁻⁹ per cm and steradian, but only vibrations that symmetry makes equal count as one line here.", "In the vibration at 431 cm⁻¹, with the largest move of an atom taken as 0.1 Å, the first-order changes of length include −0.02 to +0.03 Å for Mg–O (1.97 Å long) and −0.10 to +0.08 Å for Zn–O (1.98 to 1.99 Å long).", "For the three strongest lines, the sites with at least 15% of the kinetic energy are: O1 (77%) in the A′ line at 431 cm⁻¹; Mg2 (27%), O2 (25%), Mg1 (20%) and O1 (15%) in the A″ line at 432 cm⁻¹; O3 (41%), Mg1 (26%) and O2 (16%) in the A′ line at 476 cm⁻¹. An element's sites are numbered in the structure's order.", "With a least direct gap of only 3.03 eV in r²SCAN, the Raman strengths are rough, and in our test a gap of 1.2 eV gave ZnO the wrong strongest line. They grow fast as a gap narrows, so any error in the gap shows in them, and a laser of 2.33 eV that is near the real gap, or above it, gives other strengths, by resonance.", "Polar modes are given at their transverse frequencies, with only the Raman area that is scattered within about 15 cm⁻¹ of those. Their longitudinal and oblique waves scatter at other frequencies, up to 680 cm⁻¹, and are left out of the lines, the total and the shares.", "The remaining notes are on the crystal's structure and ground state.", "Another structure of this formula, one from the Materials Project in space group P-3m1, lies 60 meV per atom below the crystal."]}, "run_times": {"this_property": ["r²SCAN DFPT Γ-point phonons, permittivity and Born charges with their ground state (12 atoms, 4×4×4 k-mesh, further k-points of its own for the field's response): 20 s on 16 vCPUs (AMD EPYC).", "r²SCAN DFPT Raman tensors and χ⁽²⁾ with their ground state (12 atoms, 3×3×3 k-mesh, 5×5×5 k-mesh for the density and further k-points of its own for the field's response): 84 s on 16 vCPUs (AMD EPYC).", "Together these used 28 vCPU-minutes."]}}